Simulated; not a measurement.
{"formula": "Mg4SnSi", "space_group": "P4/mmm", "property": "elastic stiffness", "method": {"name": "r²SCAN, from the stresses under strains of about 1% with the atoms relaxed, at 0 K", "program": "dft", "known_error": "In our tests of r²SCAN on semiconductors and insulators without moments, the bulk modulus was typically 6% from the measured one (167 crystals), and the shear modulus 4%, mostly too high (57). The strained cells have tetrahedra with Blöchl's correction."}, "notes": ["The constants are the independent ones, in Voigt's notation, with x along a and y in the plane of a and b.", "The first three moduli are a polycrystal's, as Hill's means of Reuss's and Voigt's bounds, and they give the sound speeds and the Debye temperature. The hydrostatic bulk modulus is a single crystal's, in the limit of zero pressure. The minimum conductivity is Cahill's estimate of what vibrations alone would carry in the same solid fully disordered, at high temperature, and isn't the crystal's.", "An elastically stable crystal can still have unstable vibrations.", "The values leave out spin–orbit coupling.", "The remaining notes are on the crystal's structure and ground state.", "The ground state's two gaps alone don't show whether spin–orbit coupling has inverted the bands."], "caution": "The crystal's structure or ground state is in some doubt; see the notes after the results.", "values": {"bulk_modulus_GPa": 51.5, "shear_modulus_GPa": 42.6, "young_modulus_GPa": 100, "poisson_ratio": 0.18, "elastically_stable": true, "elastic_constants_GPa": {"C11": 109, "C12": 19.9, "C13": 24.7, "C33": 107, "C44": 43.7, "C66": 40.7}, "density_g_per_cm3": 2.88, "hydrostatic_bulk_modulus_GPa": 51.5, "bulk_modulus_bounds_GPa": [51.5, 51.5], "shear_modulus_bounds_GPa": [42.6, 42.6], "universal_anisotropy_index": 0.0, "bulk_over_shear_modulus": 1.21, "young_moduli_along_x_y_z_GPa": [101, 101, 97.1], "linear_compressibilities_along_x_y_z_per_TPa": [6.54, 6.54, 6.35], "longitudinal_sound_speed_km_per_s": 6.13, "transverse_sound_speed_km_per_s": 3.85, "mean_sound_speed_km_per_s": 4.24, "debye_temperature_K": 441, "minimum_lattice_thermal_conductivity_W_per_m_K": 0.94}, "measured": ["Measured on Mg2Si0.5Sn0.5 (alloy, Fm-3m): Debye temperature 262 K (polycrystal, calorimetric, Sb-doped; from T3 term counting one oscillator per formula unit, low-temperature heat capacity)."], "structure": {"cell": {"a": 4.624, "c": 6.581}, "sites": [["Mg", "4i", 0, 0.5, 0.2607], ["Sn", "1a", 0, 0, 0], ["Si", "1d", 0.5, 0.5, 0.5]], "relaxed_in": "r²SCAN", "starting_structure": "a calculated one from the Alexandria database"}, "ground_state": {"method": "r²SCAN", "program": "dft", "energy_above_hull_meV_per_atom": 20, "magnetic_order": "none"}, "notes_on_the_results": {"notes": ["The remaining notes are on the crystal's structure and ground state.", "In r²SCAN, a gap as narrow as this crystal's is often half the real one, or less."]}, "run_times": {"this_property": ["r²SCAN relaxation in a fixed cell for the elastic constants, 4 runs (6 atoms, 2,475 k-points, 3 steps): 25 to 44 s each on 16 vCPUs (Intel Xeon), summing to 2.1 min."]}}